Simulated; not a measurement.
{"formula": "CaNi4Sn", "space_group": "F-43m", "property": "plasma frequency and Fermi velocity", "method": {"name": "r²SCAN", "program": "The DFT code and BoltzTraP2 26.3.1", "known_error": "In our tests on 28 metals, its plasma frequencies missed the measured ones by 13% in the median and were mostly too high, most of all in the magnets Fe and FeSn, at 1.7 and 2.6 times the measured."}, "notes": ["BoltzTraP2 interpolated the bands from 220 irreducible k-points. The sums over the Fermi surface are at 300 K, without spin–orbit coupling. The plasma frequency is Drude's, unscreened. All electrons are taken to have one mean free path λ, which isn't calculated. Correlations that make electrons heavier are left out."], "values": {"plasma_frequency_eV": 3.44, "rms_fermi_velocity_1e5_m_per_s": 2.81, "resistivity_times_mean_free_path_1e-16_ohm_m2": 12.0}, "structure": {"cell": {"a": 6.976}, "sites": [["Ca", "4a", 0, 0, 0], ["Ni", "16e", 0.6239, 0.6239, 0.6239], ["Sn", "4c", 0.25, 0.25, 0.25]], "relaxed_in": "r²SCAN", "starting_structure": "a calculated one from the Alexandria database"}, "ground_state": {"method": "r²SCAN", "program": "dft", "energy_above_hull_meV_per_atom": 97, "magnetic_order": "none"}, "notes_on_the_results": {"notes": ["On their own k-mesh, these sums have 0.81 states per eV and atom at the Fermi level."]}, "run_times": {"this_property": ["r²SCAN single point with band energies, 5 runs (6 atoms, 8×8×8 k-mesh): from 10 s (bands at 84 k-points) to 28 s (bands at 320 k-points) on 4 vCPUs (AMD EPYC), summing to 93 s.", "BoltzTraP2, band interpolation and Boltzmann transport, 3 runs (6 atoms, 4 bands): from 4 s (45 irreducible k-points) to 5 s (220 irreducible k-points) on 4 vCPUs (AMD EPYC), summing to 13 s.", "Together these used 7.1 vCPU-minutes."]}}